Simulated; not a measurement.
{"subject": "Segregation of Cu in place of Si to the (112)[1-10] symmetric tilt boundary of WSi2 (C11b)", "series": ["Guests in place of Si at the (112)[1-10] symmetric tilt boundary of WSi2 (C11b), in which the guest changes", "Cu in place of Si at the grain boundaries of WSi2 (C11b), in which the boundary changes"], "method": "Plane-wave PAW r²SCAN, at a cutoff of 450 eV, with no spin–orbit coupling, zero-point energy or entropy. The periodic cell has 168 sites and one guest for every 0.82 nm² of the boundary, 9.1 Å from its images. Its size is fixed, and its second boundary, whose atoms are held, is 14.1 Å away. The learned potential PET-MAD proposed forms at the boundary from 36 starts. r²SCAN relaxed 5 of those forms, mostly the likeliest to be lowest. The perfect crystal, in a cell of 81 sites, was searched likewise. Throughout, the perfect crystal included, the guest replaces one Si atom. It may prefer another sort of site, which isn't compared here. A guest beside a vacancy wasn't tried, and a large one may lie lower there. Relaxations ran to 0.015 eV/Å, looser than the program's default, on 5 k-points with a Gaussian smearing of 0.25 eV. Each energy is a single point on 24 k-points, at a smearing of 0.15 eV, with a search for lower electronic states, extrapolated to no smearing. In those the program solves a few k-points and interpolates to the rest, which isn't its default, and the search's trials take a coarser mesh. The other cells' meshes are about as dense. The other methods are such single points on r²SCAN's lowest structures, scaled to their own volume of WSi2: PBEsol (360 eV, lengths × 0.9988) and RPBE (360 eV, lengths × 1.011). Neighbours are an element's atoms up to 1.25 times as far as its nearest. A segregation energy is a form's energy less that of the guest's lowest form in the perfect crystal, so a negative one means that the boundary binds it. Whether the guest would dissolve or precipitate isn't tested.", "known_errors": "In our tests on 6 cases in conducting compounds, twice the area moved the lowest segregation energy by 0.03 eV on average (3% of the mean size, and at most 0.05 eV), and the change in the work of separation by 0.02 eV on average (2% of the mean size, and at most 0.03 eV). Harder searches on other potentials found a form over 0.05 eV lower, in the bulk or at the boundary, in 1 of 20 random cases, and on the faces in 1 of 20. The wider cells were of NiAl, RuAl and TiN, the searches were in those, ZrN and TaN, and neither had a silicide or an antisite. In MoSi2 and WSi2 a defect's energy can converge slowly with the cell's size. So a weak binding's sign may differ at a lower coverage. For Si sites at this twin the two cells' errors mostly cancel, so the perfect crystal's usual cell is kept. ", "lab_check": "Too few measurements could be compared to pass or fail our segregation energies in conducting compounds. Against the only one, a loosely measured free energy in NiAl, r²SCAN bound the guest too strongly, by 438% of the measured size.", "clean_boundary": {"method": "r²SCAN", "crystal": "C11b", "disorientation_deg": 60.27, "energy_J_m2": 1.663, "excess_volume_A": 0.39, "work_of_separation_J_m2": 3.43, "roomiest_hole_radius_A": 2.3, "roomiest_hole_radius_in_the_bulk_A": 1.74, "repeat_in_coincidence_cells": 1, "found_by": "A search of 8,055 trials on interatomic potentials, ranked by the learned PET-MAD, varied the grains' slide, the boundary's number of atoms and its repeat, at the crystal's composition. r²SCAN relaxed the lowest candidates, and this is the lowest of those that ended soundly, or the simplest that ties with it. Another form lies within 3% of its energy."}, "in_the_perfect_crystal": [{"form": "in place of Si", "r²SCAN": {"site_without_the_guest": {"neighbours": "9 Si at a mean 2.88 Å and 5 W at a mean 2.61 Å", "Voronoi_volume_A3": 13.4}, "guest_to_neighbours_A": {"Si": [2.51, 2.52, 2.52, 2.52, 2.52], "W": [2.65, 2.7, 2.7, 2.7, 2.7]}, "guest_Voronoi_volume_A3": 13.1, "largest_move_of_the_host_A": 0.1, "guest_Bader_charge_e": -0.18}}], "at_the_boundary": [{"form": "in place of Si, 1.1 Å from the plane", "such_places_per_nm2": 9.75, "r²SCAN": {"site_without_the_guest": {"neighbours": "4 Si at a mean 2.47 Å and 4 W at a mean 2.62 Å", "Voronoi_volume_A3": 14.0}, "guest_to_neighbours_A": {"Si": [2.15, 2.33, 2.5, 2.5], "W": [2.54, 2.59, 2.85, 2.85]}, "guest_Voronoi_volume_A3": 13.5, "largest_move_of_the_host_A": 0.15, "guest_Bader_charge_e": -0.44}}, {"form": "in place of Si, 1.3 Å from the plane (the roomiest site)", "such_places_per_nm2": 9.75, "r²SCAN": {"site_without_the_guest": {"neighbours": "5 W at a mean 2.66 Å and 5 Si at a mean 2.65 Å", "Voronoi_volume_A3": 14.6}, "guest_to_neighbours_A": {"Si": [2.43, 2.43, 2.48, 2.54, 2.66], "W": [2.67, 2.73, 2.73, 2.74, 2.85]}, "guest_Voronoi_volume_A3": 14.0, "largest_move_of_the_host_A": 0.19, "guest_Bader_charge_e": -0.25, "segregation_energy_eV": -0.21}}, {"form": "in place of Si, 3.6 Å from the plane (the tightest site)", "such_places_per_nm2": 9.75, "r²SCAN": {"site_without_the_guest": {"neighbours": "5 Si at a mean 2.57 Å and 5 W at a mean 2.60 Å", "Voronoi_volume_A3": 13.0}, "guest_to_neighbours_A": {"Si": [2.31, 2.46, 2.48, 2.57, 2.57], "W": [2.61, 2.68, 2.68, 2.68, 2.72]}, "guest_Voronoi_volume_A3": 12.8, "largest_move_of_the_host_A": 0.12, "guest_Bader_charge_e": -0.21, "segregation_energy_eV": -0.19}}, {"form": "in place of Si, 2.8 Å from the plane", "such_places_per_nm2": 9.75, "r²SCAN": {"site_without_the_guest": {"neighbours": "5 W at a mean 2.64 Å and 9 Si at a mean 2.86 Å", "Voronoi_volume_A3": 13.7}, "guest_to_neighbours_A": {"Si": [2.51, 2.56, 2.56, 2.59, 2.62, 2.86, 2.86], "W": [2.68, 2.69, 2.7, 2.78, 2.79]}, "guest_Voronoi_volume_A3": 13.5, "largest_move_of_the_host_A": 0.11, "guest_Bader_charge_e": -0.12, "segregation_energy_eV": -0.09}}], "cohesion": {"method": "The cell is parted at the weakest cut that was found for the clean boundary (others may be as weak) by 13 Å of vacuum, with a dipole correction, and relaxed. The change in the work of separation is the guest's energy on the faces less that in its lowest form at the boundary (Rice and Wang's measure), so a positive one strengthens it and a negative one embrittles it. This is ideal brittle parting, with no plasticity, and it matters only as far as the guest gathers there. r²SCAN relaxed 3 of the potential's forms on the faces.", "lab_check": "Too few measurements could be compared to pass or fail our changes to cohesion in conducting compounds. r²SCAN had the right sign for 0 of 2 guests that mechanical tests find to strengthen NiAl's boundaries, or for 2 of 2 with the guest left where the cut finds it. No other compound was checked.", "with_the_guest_in_its_lowest_form_on_or_just_under_either_face": {"form": "in place of Si, 1.1 Å beneath the outermost plane of a face that ends in Si", "r²SCAN": {"site_without_the_guest": {"neighbours": "4 Si at a mean 2.50 Å and 4 W at a mean 2.62 Å", "Voronoi_volume_A3": 15.7}, "guest_off_that_site_A": 0.43, "guest_to_neighbours_A": {"Si": [2.3, 2.47, 2.47, 2.52, 2.8], "W": [2.64, 2.77, 2.77, 3.02]}, "guest_Voronoi_volume_A3": 17.1, "largest_move_of_the_host_A": 0.19, "guest_Bader_charge_e": -0.19, "change_in_work_function_eV": 0.05, "segregation_energy_eV": 0.23}, "change_in_work_of_separation_eV_per_guest": {"r²SCAN": 0.74, "PBEsol": 0.66, "RPBE": 0.6}, "at_this_coverage": {"r²SCAN": {"J_m2": 0.14, "percent_of_the_clean_work": 4.2}}, "agreement": "The methods agree on the sign. In r²SCAN, PBEsol and RPBE it raises the work of separation of the boundary. They span 0.14 eV, or 19% of the largest."}, "with_the_guest_left_where_that_cut_finds_it": "the same form"}, "structure": {"about": "The lowest form at the boundary, relaxed in r²SCAN, in Å, from the guest outwards. The boundary is normal to z.", "cell": [[9.084, 0.0, 0.0], [4.542, 9.029, 0.0], [0.0, 0.0, 28.266]], "atoms": "Cu 0.00 0.00 0.00; Si 0.00 -0.09 2.15; Si 0.00 0.04 -2.32; Si -2.18 1.21 -0.16; Si 2.18 1.21 -0.16; W 0.00 -2.31 -1.07; W 0.00 2.36 -1.08; W 2.34 -1.08 1.22; W -2.34 -1.08 1.22; Si -2.23 -1.07 -1.52; Si 2.23 -1.07 -1.52; Si 2.26 1.21 2.49; Si -2.26 1.21 2.49; W -2.28 1.16 -2.94; W 2.28 1.16 -2.94; Si 2.26 -3.27 -0.17; Si -2.26 -3.27 -0.17; W 0.00 2.26 3.37; W 0.00 -2.26 3.39; Si 0.00 -2.23 -3.58; Si 0.00 2.29 -3.59; W 2.27 3.44 1.19; W -2.27 3.44 1.19; Si -2.28 3.42 -1.58; Si 2.28 3.42 -1.58; Si 0.00 4.51 0.05; Si -4.54 -0.02 0.04; Si 2.27 -1.11 3.91; Si -2.27 -1.11 3.91; Si 0.00 0.01 4.67; Si -2.28 -3.29 2.51; Si 2.28 -3.29 2.51; Si -2.27 -1.09 -4.23; Si 2.27 -1.09 -4.23; W 0.00 0.02 -4.92; W -2.27 -3.35 -2.94; W 2.28 -3.35 -2.94; Si 0.00 4.46 2.28; Si 0.00 -4.48 -2.38; Si -4.54 -0.06 2.29; Si 4.54 0.02 -2.38; W -4.54 -2.23 -1.04; W 4.54 2.27 -1.05; Si 2.27 3.40 3.92; Si -2.27 3.40 3.92; W -2.27 1.14 5.28; W 2.27 1.14 5.28; Si -2.27 3.42 -4.24; Si 2.27 3.42 -4.24; Si -2.27 1.14 -5.54; Si 2.27 1.14 -5.54; W -4.54 -2.26 3.39; W 4.54 2.27 3.39; Si -4.54 -2.23 -3.58; Si 4.54 2.28 -3.58; Si 0.00 -2.25 5.92; Si 0.00 2.26 5.91; Si 4.54 4.46 0.04; Si 0.00 -4.51 4.72; Si 0.00 4.51 4.71; Si 4.54 0.00 4.72; Si 0.00 -2.23 -6.24; Si 0.00 2.28 -6.24; W -2.27 -3.38 5.28; W 2.27 -3.38 5.28; W 0.00 -4.49 -4.94; W 4.54 0.02 -4.94; Si 4.54 4.46 2.28; Si -4.54 -4.49 -2.38; Si -2.27 -3.37 -5.54; Si 2.27 -3.37 -5.54; Si -2.27 -1.11 6.58; Si 2.27 -1.11 6.58; W 0.00 0.00 7.27; W -2.27 -1.11 -6.86; W 2.27 -1.11 -6.86; Si 0.00 0.00 -7.53; Si -2.27 3.40 6.58; Si 2.27 3.40 6.58; Si -4.54 -2.25 5.93; Si 4.54 2.26 5.92; W -2.27 3.40 -6.86; W 2.27 3.40 -6.86; Si -4.54 -2.23 -6.24; Si 4.54 2.28 -6.24; W -4.54 -4.49 -4.95; Si -2.27 1.13 7.88; Si 2.27 1.13 7.88; W 0.00 -4.51 7.28; W 4.54 0.01 7.28; Si -2.27 1.14 -8.20; Si 2.27 1.14 -8.20; Si 0.00 -4.51 -7.54; Si 4.54 0.00 -7.54; Si 0.00 -2.25 8.57; Si 0.00 2.27 8.57; Si -2.27 -3.39 7.88; Si 2.27 -3.39 7.88; W 0.00 -2.25 -8.87; W 0.00 2.26 -8.86; Si -2.27 -3.37 -8.20; Si 2.27 -3.37 -8.20; W -2.27 -1.12 9.20; W 2.27 -1.12 9.20; W -4.54 -4.51 7.27; Si -2.27 -1.12 -9.40; Si 2.27 -1.12 -9.40; Si 0.00 -0.01 9.87; Si -4.54 -4.51 -7.54; Si -4.54 -2.25 8.58; Si 4.54 2.27 8.58; W -2.27 3.39 9.20; W 2.27 3.39 9.20; Si 0.00 0.00 -10.19; W -4.54 -2.25 -8.87; W 4.54 2.26 -8.87; Si -2.27 3.40 -9.41; Si 2.27 3.40 -9.41; Si -2.27 1.13 10.54; Si 2.27 1.13 10.54; Si 0.00 4.51 9.87; Si -4.54 -0.01 9.87; W -2.27 1.13 -10.75; W 2.27 1.13 -10.75; Si 0.00 4.51 -10.20; Si -4.54 0.00 -10.20; Si -2.27 -3.38 10.54; Si 2.27 -3.38 10.54; W 0.00 2.25 11.20; W 0.00 -2.26 11.20; W -2.27 -3.38 -10.75; W 2.27 -3.38 -10.75; Si 4.54 4.51 9.87; Si 0.00 2.17 -11.62; Si 0.00 -2.35 -11.62; Si -2.27 -1.12 11.74; Si 2.27 -1.12 11.74; Si 4.54 4.51 -10.20; Si -2.27 -1.07 -11.85; Si 2.27 -1.07 -11.85; W 4.54 2.25 11.20; W -4.54 -2.26 11.20; Si -2.27 3.39 11.74; Si 2.27 3.39 11.74; Si 0.00 -0.01 12.53; Si -2.27 3.44 -11.85; Si 2.27 3.44 -11.85; Si 4.54 2.17 -11.62; Si -4.54 -2.35 -11.62; W 0.00 -0.05 -12.96; Si 0.00 4.50 12.53; Si -4.54 -0.01 12.54; W -2.27 1.13 13.09; W 2.27 1.13 13.09; W -2.27 -3.39 13.09; W 2.27 -3.39 13.09; W 0.00 4.47 -12.96; W -4.54 -0.05 -12.96; Si 4.54 4.50 12.53; Si 0.00 2.17 13.96; Si 0.00 -2.35 13.96; Si -2.27 -1.07 -14.08; Si 2.27 -1.07 -14.08; W 4.54 4.47 -12.96; Si -2.27 3.44 -14.08; Si 2.27 3.44 -14.08; Si 4.54 2.17 13.96; Si -4.54 -2.35 13.96"}, "run_times": ["relaxations with the learned potential PET-MAD, which propose the guest's sites, 3 runs (81 to 168 atoms): 65 to 185 s each on 16 vCPUs (AMD EPYC).", "r²SCAN relaxation, 15 runs (81 to 168 atoms): 51 to 1,979 s each on 8 vCPUs (AMD EPYC, AMD EPYC 9755, Intel Xeon).", "r²SCAN single point, with a search for lower electronic states, in the DFT code, 2 runs (81 atoms): 245 to 402 s each on 8 vCPUs (AMD EPYC, Intel Xeon).", "PBEsol stresses of the perfect crystal, for its lattice, in the DFT code (3 atoms): 22 s on 16 vCPUs (AMD EPYC).", "PBEsol single point, with a search for lower electronic states, in the DFT code, 2 runs (81 atoms): 119 to 122 s each on 8 vCPUs (AMD EPYC).", "RPBE stresses of the perfect crystal, for its lattice, in the DFT code (3 atoms): 25 s on 16 vCPUs (AMD EPYC).", "RPBE single point, with a search for lower electronic states, in the DFT code, 2 runs (81 atoms): 116 to 170 s each on 8 vCPUs (AMD EPYC, Intel Xeon).", "r²SCAN single point, with a search for lower electronic states, in the DFT code, 5 runs (168 atoms): 606 to 1,163 s each on 16 vCPUs (AMD EPYC 9755, Intel Xeon, Intel Xeon 6975P-C).", "PBEsol single point, with a search for lower electronic states, in the DFT code, 3 runs (168 atoms): 284 to 522 s each on 16 vCPUs (Intel Xeon).", "RPBE single point, with a search for lower electronic states, in the DFT code, 3 runs (168 atoms): 317 to 546 s each on 16 vCPUs (AMD EPYC, Intel Xeon).", "r²SCAN single point, with a search for lower electronic states, in the DFT code, in which at least one calculation stopped for want of memory, 2 runs: 207 to 517 s each on 16 vCPUs (Intel Xeon).", "r²SCAN single point, with a search for lower electronic states, in the DFT code, 2 runs (168 atoms): 636 to 691 s each on 32 vCPUs (AMD EPYC, Intel Xeon).", "PBEsol single point, with a search for lower electronic states, in the DFT code (168 atoms): 29 s on one H100.", "RPBE single point, with a search for lower electronic states, in the DFT code (168 atoms): 35 s on one H100."]}